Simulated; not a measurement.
{"formula": "C24H10Cr2F4O10P2", "space_group": "P-1", "property": "spin–orbit splittings at the band edges", "method": {"name": "r²SCAN with spin–orbit coupling", "program": "dft", "known_error": "In our tests on 11 semiconductors with no atom heavier than tellurium, r²SCAN's split-off energies were typically 5% under the measured ones (in Carrier and Wei, arXiv:cond-mat/0403409), while its gaps are usually too narrow, and its spin splittings have had only one test against measurement (Sakano et al., arXiv:1205.3005)."}, "notes": ["The bands, and so the gap, were made self-consistent with spin–orbit coupling, with no atom moved.", "The crystal has an inversion, which with time reversal keeps every level twofold, so no band's spins are split.", "Coordinates of k are in the reciprocal axes of the conventional cell.", "The remaining notes are on the crystal's structure and ground state.", "In a crystal of molecules, the gap in r²SCAN+rVV10 was typically 35 to 45% narrower than by G₀W₀ in our tests."], "structure": {"cell": {"a": 8.149, "b": 8.887, "c": 10.06, "alpha": 114.55, "beta": 102.04, "gamma": 90.62}, "sites": [["Cr", "2i", 0.1914, 0.1841, 0.3571], ["H", "2i", 0.1321, 0.3885, 0.0819], ["H", "2i", 0.1994, 0.6453, 0.315], ["H", "2i", 0.2225, 0.3714, 0.8571], ["H", "2i", 0.3833, 0.6167, 0.8676], ["H", "2i", 0.4488, 0.8756, 0.0974], ["C", "2i", 0.0355, 0.0126, 0.1999], ["C", "2i", 0.0551, 0.3405, 0.3312], ["C", "2i", 0.0728, 0.1782, 0.4962], ["C", "2i", 0.2032, 0.4947, 0.0863], ["C", "2i", 0.241, 0.6403, 0.2185], ["C", "2i", 0.2533, 0.4855, 0.9598], ["C", "2i", 0.3176, 0.1882, 0.2203], ["C", "2i", 0.3294, 0.7791, 0.2239], ["C", "2i", 0.3406, 0.3598, 0.517], ["C", "2i", 0.3424, 0.6231, 0.9651], ["C", "2i", 0.3799, 0.7698, 0.0959], ["C", "2i", 0.4022, 0.9558, 0.564], ["P", "2i", 0.3586, 0.9822, 0.3807], ["O", "2i", -0.0018, 0.1796, 0.5816], ["O", "2i", 0.0312, 0.5619, 0.6803], ["O", "2i", 0.061, 0.09, 0.8955], ["O", "2i", 0.3959, 0.1861, 0.1375], ["O", "2i", 0.4248, 0.4712, 0.6149], ["F", "2i", 0.3178, 0.0593, 0.6621], ["F", "2i", 0.363, 0.8013, 0.5515]], "relaxed_in": "r²SCAN+rVV10", "starting_structure": "a measured one from the Crystallography Open Database"}, "values": {"r²SCAN_gap_without_the_coupling_eV": 3.25, "r²SCAN_gap_with_the_coupling_eV": 3.25, "valence_top_at": "zone-boundary point k = (0, 0, 0.5)", "conduction_bottom_at": "Γ", "valence_spin_splitting_meV": 0, "valence_spin_splitting_coefficient_α_eV_Å": 0, "conduction_spin_splitting_meV": 0, "conduction_spin_splitting_coefficient_α_eV_Å": 0}, "ground_state": {"method": "r²SCAN+rVV10", "program": "dft", "energy_above_hull_meV_per_atom": 521, "magnetic_order": "none"}, "notes_on_the_results": {"notes": ["Without the coupling, neither edge is a threefold level that lies clear of the other bands, so no split-off energy is given.", "The remaining notes are on the crystal's structure and ground state.", "Its volume ends 5% smaller than in the measured structure from which it began. The calculation leaves out thermal and zero-point expansion."]}, "run_times": {"this_property": ["r²SCAN single point, 2 runs (52 atoms): 6 s (18 k-points) and 41 s (80 k-points) on 16 vCPUs.", "r²SCAN single point with band energies, 2 runs (52 atoms, 18 k-points): 18 s (bands at 76 k-points) and 20 s (bands at 14 k-points) on 16 vCPUs.", "r²SCAN+SOC single point with band energies (52 atoms, 18 k-points, with a search for the band edges over many further k-points): 56 s on 16 vCPUs (Intel Xeon).", "Together these used 38 vCPU-minutes."]}}